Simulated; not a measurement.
{"formula": "AgF3", "space_group": "Im-3", "property": "orbital make-up of the electronic states", "method": {"name": "r²SCAN, with Löwdin's projections of the states", "program": "our DFT code", "known_error": "In our tests on 61 crystals, our DFT code and VASP agreed within 0.05 eV on a centre and 1 point on a share nine times in ten, but another choice of orbitals often changes a share by 10 to 60% of itself, and typically moves a centre by 0.1 eV, or by 0.3 for an early metal's d and 0.7 for a metal's p."}, "notes": ["Our DFT code projects the states on free atoms' orbitals, made orthogonal by Löwdin's method, and our own script averages over energy, so counts and shares are approximate.", "A shell's centre is the mean energy of the middle 80% of its filled states, over all its element's atoms, and its marks are the means around their 10% and 90% points. Its count includes its share of the bonds, so a formally empty shell has one too.", "What a shell has below the lowest energy that is counted, as in the 2s bands of N, O and F, is left out, so its count can be short.", "Energies are from the valence-band top, and states are counted down to −12 eV. A shell may have gaps between its marks, so its centre is a mean and needn't be a level. Weight in a distant band can pull a mark far out, and the centre too.", "The shares of the highest filled and the lowest empty state are means over any states that are degenerate with them. Those within 0.3 eV can differ, since a flatter band nearby can outweigh that state.", "The rest of the states lies in shells that aren't named, such as most elements' outer s, or in no orbital, as between the atoms. Most metals' empty p shells aren't projected on, so their neighbours' counts and shares take in part of that weight.", "The remaining notes are on the crystal's structure and ground state.", "r²SCAN can choose the wrong magnetic order, or give one to a crystal that really has none."], "caution": "The crystal's structure or ground state is in some doubt; see the notes after the results.", "values": {"filled_shells": {"Ag 4d": {"electrons_per_atom": 8.8, "centre_eV": -3.59, "lower_mark_eV": -6.0, "upper_mark_eV": -0.9}, "F 2p": {"electrons_per_atom": 5.6, "centre_eV": -2.7, "lower_mark_eV": -5.5, "upper_mark_eV": -1.1}}, "shares_within_0.3_eV_of_the_valence_band_top_percent": {"F 2p": 53, "Ag 4d": 44, "the rest": 3}, "shares_within_0.3_eV_of_the_conduction_band_bottom_percent": {"Ag 4d": 51, "F 2p": 44, "the rest": 5}, "shares_of_the_highest_filled_state_percent": {"F 2p": 55, "Ag 4d": 43, "the rest": 2}, "shares_of_the_lowest_empty_state_percent": {"Ag 4d": 52, "F 2p": 41, "the rest": 6}}, "structure": {"cell": {"a": 7.97}, "sites": [["Ag", "8c", 0.25, 0.25, 0.25], ["F", "24g", 0, 0.2086, 0.2859]], "relaxed_in": "r²SCAN", "starting_structure": "a calculated one from the Open Quantum Materials Database"}, "ground_state": {"method": "r²SCAN", "program": "our DFT code", "energy_above_hull_meV_per_atom": 0, "magnetic_order": "antiferromagnetic"}, "notes_on_the_results": {"notes": ["The remaining notes are on the crystal's structure and ground state.", "Without a U, the gap in r²SCAN of a compound with moments on an open d shell can be several times too narrow."]}, "run_times": {"this_property": ["Our DFT code, r²SCAN single point with density of states (32 atoms, 4×4×4 k-mesh, 7×7×7 k-mesh for the density of states, spin-polarised): 45 s on 16 vCPUs (AMD EPYC)."]}}